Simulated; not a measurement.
{"material": "amorphous SiO₂/largely crystalline HfO₂ with an oxide layer of 75% Ag and 25% Be", "family": "dipole layers between amorphous silica and largely crystalline hafnia", "design": {"dopant": "Be", "codopant": "Ag", "share": 75}, "added_cations_1e14_per_cm2": {"Ag": 5.44, "Be": 1.81}, "method": "Learned potentials made this structure. NEP89 quenched the two films, and PET-MAD relaxed them, and then, with every mass set to 25 u, melted the middle of the stack at 5000 K, held it at 3200 K for 4.5 ps, cooled it to 1400 K in 9 ps and then to 100 K, and relaxed it. r²SCAN at 500 eV (PAW, Γ point, dipole correction) then relaxed it for up to 12 steps, towards 0.12 eV/Å. Atoms tagged 0 stayed where the potentials put them, and those tagged 2 moved as one body. The undoped stacks' and crystalline oxides' values were calculated beforehand in the DFT code, with the same PAW files. A threshold shift is the vacuum step of a blank, which is the same stack with a layer of HfO₂, less this stack's.", "check_against_measurements": "This method missed its check: for six elements, differences between mean shifts were 0.32 V off, where 0.25 was allowed and predicting no change gives 0.44. That supports a large change's direction, and not its size. The other quantities are unchecked. No measured shift was compared for Ag. No measured shift was compared for Be.", "limits": "There is no silicon channel, gate metal or fixed charge, and the layer was put at the interface by hand. The potentials have no explicit long-range electrostatics. PET-MAD's energies favour large dipoles more than r²SCAN's do, so it probably exaggerates differences between layers. The slab's free faces can set its gap. The melt's height is fixed by an assumed volume for each oxide, which the added thickness mostly repeats.", "note": "This is one small glass. Its step scatters from glass to glass by 0.6 to 1.2 V, depending on the layer, so only the mean of many is a prediction. A state's shares are as the DFT code divides it among the atoms, and another division would give other shares.", "zero_of_the_shifts": "The blank only adds HfO₂ to HfO₂, which should shift nothing, yet its vacuum step lies 0.26 ± 0.05 V from that of the stack with no layer, for an unknown cause. So the zero of these shifts is unsure by about that much, and those from the blank were mostly more negative than the measured ones.", "threshold_shift_of_all_cells_V": {"mean": -0.872, "standard_error": 0.078, "cells": 122, "mean_from_the_stack_with_no_layer": -0.612}, "r2SCAN": {"vacuum_step_hafnia_less_silica_eV": -1.751, "slab_gap_eV": 2.746, "highest_filled_state_shares": {"O": 0.36, "Si": 0.0, "Hf": 0.02, "Be": 0.01, "Ag": 0.61}, "lowest_empty_state_shares": {"O": 0.46, "Si": 0.03, "Hf": 0.05, "Be": 0.01, "Ag": 0.45}, "threshold_shift_V": 0.106, "largest_force_left_eV_per_angstrom": 0.099, "dopants": {"Ag": {"effective_coordination_number": 2.86, "oxygen_bond_angstrom": 2.279, "share_of_its_oxygens_on_Si": 0.29, "share_of_its_oxygens_on_Hf": 0.79}, "Be": {"effective_coordination_number": 2.99, "oxygen_bond_angstrom": 1.541, "share_of_its_oxygens_on_Si": 0.5, "share_of_its_oxygens_on_Hf": 0.5}}, "Si_O_Si_bridges": 45, "oxygens_on_one_Si": 6, "O_O_bonds": 0}, "structure_from_the_learned_potentials": {"cell_angstrom": [10.5, 10.5, 28.0], "elements": "O O O O O O Si Si Si O O O Si O Si Si Si Si O O O O O Si O O O Si O O Si O O O Si O O O Si O O Si O O O O O Si Si O Si O O O O O Si O O Si O Si O Si Si Si O O Si O O O O Hf Hf O Hf Hf O O Hf O O O Hf O O O O O O O Hf O Hf O O O O O Hf Hf O O O Hf Hf Hf O Hf O Hf O O O Hf O Hf O O O O O Hf O O O O O Hf O O Hf O Hf O O O Hf O O Hf Hf O O O Be Ag Ag Ag Ag O O Be O Ag Ag", "tags": "1100110000001101000110000111010110110110110000010000101110000101010101111222211212222121212221212122212221121111211212122121111222121111111122121111111111111", "positions_angstrom": [[0.634, 5.767, 11.653], [3.001, 5.229, 10.495], [2.245, 6.961, 5.906], [9.739, 0.756, 5.119], [1.543, 0.84, 11.121], [7.806, 10.303, 9.515], [4.377, 3.445, 6.687], [8.325, 4.834, 6.468], [2.793, 5.748, 6.834], [3.972, 4.904, 6.055], [1.731, 2.239, 8.758], [9.006, 8.667, 5.447], [5.377, 0.018, 12.224], [4.089, 9.52, 12.557], [6.05, 4.673, 8.696], [8.772, 0.676, 10.515], [5.438, 9.182, 6.524], [8.047, 7.608, 6.244], [8.058, 1.578, 6.89], [1.147, 3.37, 10.983], [3.606, 7.75, 10.547], [2.16, 9.079, 7.657], [0.265, 2.458, 6.696], [9.608, 6.411, 8.479], [4.755, 3.789, 8.248], [6.928, 3.866, 9.809], [3.399, 7.068, 13.101], [0.73, 9.934, 11.258], [3.973, 8.956, 5.848], [8.884, 6.366, 12.786], [6.451, 1.424, 6.768], [7.794, 1.741, 11.258], [2.439, 4.457, 13.002], [10.213, 9.863, 7.326], [9.511, 5.63, 11.513], [8.93, 4.103, 11.494], [1.187, 9.284, 5.249], [5.423, 5.965, 9.494], [5.601, 2.699, 13.531], [9.506, 5.06, 7.58], [9.221, 6.219, 10.025], [1.859, 4.71, 11.534], [5.422, 9.258, 8.167], [1.712, 4.614, 7.306], [3.032, 2.526, 6.574], [6.487, 8.022, 6.117], [5.645, 2.652, 6.056], [3.839, 6.367, 9.681], [9.346, 2.083, 6.03], [3.34, 6.514, 8.147], [2.411, 8.58, 6.121], [6.914, 4.845, 7.315], [6.506, 1.856, 14.579], [8.411, 7.38, 7.853], [0.603, 9.348, 9.786], [9.918, 1.595, 9.783], [0.954, 2.025, 10.148], [0.404, 7.352, 8.25], [8.251, 6.157, 5.531], [1.647, 2.975, 7.328], [6.047, 0.08, 5.964], [3.178, 8.238, 12.046], [5.942, 1.275, 8.301], [7.517, 3.357, 11.235], [10.173, 9.781, 5.706], [6.175, 10.385, 9.152], [8.738, 3.546, 5.546], [5.494, 10.367, 10.613], [0.667, 8.96, 8.27], [6.491, 3.592, 12.464], [1.623, 8.877, 12.135], [4.858, 1.516, 12.616], [7.534, 6.502, 17.893], [1.983, 4.516, 21.348], [8.98, 4.51, 21.354], [0.231, 0.375, 21.057], [0.236, 7.1, 22.45], [7.101, 2.955, 18.687], [5.539, 4.424, 19.244], [7.234, 5.625, 21.07], [7.034, 8.294, 18.664], [7.234, 0.376, 21.063], [5.486, 5.956, 22.881], [0.216, 3.096, 20.866], [3.732, 1.847, 22.449], [10.406, 6.531, 17.817], [1.981, 0.707, 22.866], [1.899, 4.357, 19.235], [5.48, 3.144, 22.834], [8.986, 9.18, 19.056], [1.991, 8.4, 22.813], [3.75, 8.349, 20.861], [0.228, 1.848, 22.448], [8.785, 6.823, 15.408], [3.741, 7.102, 22.449], [5.284, 2.057, 18.231], [8.987, 8.397, 22.826], [5.239, 6.167, 15.49], [1.987, 5.96, 22.872], [1.975, 3.146, 22.816], [5.487, 9.761, 21.345], [8.967, 5.331, 16.832], [8.983, 0.702, 22.874], [3.736, 0.376, 21.055], [5.491, 8.398, 22.824], [8.898, 10.471, 17.064], [3.714, 5.529, 14.365], [5.486, 4.511, 21.357], [3.732, 4.652, 17.336], [3.81, 3.192, 18.756], [9.145, 4.503, 14.957], [1.807, 5.555, 17.454], [5.478, 0.701, 22.872], [7.877, 1.313, 18.063], [5.153, 7.273, 18.272], [7.23, 1.848, 22.456], [7.185, 4.153, 17.049], [8.982, 9.761, 21.347], [2.266, 1.966, 18.368], [8.989, 5.954, 22.878], [3.74, 3.097, 20.868], [2.268, 7.246, 18.433], [3.738, 5.624, 21.064], [0.364, 8.259, 18.702], [7.25, 9.27, 16.985], [5.511, 9.581, 19.283], [10.416, 1.268, 17.807], [8.974, 3.145, 22.832], [7.228, 3.094, 20.871], [1.985, 9.766, 21.341], [6.635, 10.108, 13.169], [0.233, 5.622, 21.064], [3.763, 8.68, 18.681], [1.901, 9.65, 19.217], [0.303, 2.981, 18.721], [8.997, 3.96, 19.118], [0.281, 9.36, 17.021], [8.57, 0.352, 15.12], [1.756, 0.368, 17.213], [3.527, 9.846, 17.1], [0.23, 8.347, 20.864], [7.239, 7.102, 22.456], [5.679, 5.582, 17.314], [7.24, 8.346, 20.866], [1.685, 1.123, 15.438], [0.31, 4.146, 17.099], [7.303, 0.578, 14.237], [9.167, 2.432, 14.937], [5.506, 0.554, 16.502], [1.751, 2.838, 14.246], [2.956, 0.119, 14.131], [2.154, 5.958, 15.523], [9.655, 10.272, 11.608], [8.818, 5.8, 14.218], [4.598, 3.695, 14.267], [7.362, 8.361, 14.648], [0.462, 7.059, 14.472]]}, "structure_after_r2SCAN": {"cell_angstrom": [10.5, 10.5, 28.0], "elements": "O O O O O O Si Si Si O O O Si O Si Si Si Si O O O O O Si O O O Si O O Si O O O Si O O O Si O O Si O O O O O Si Si O Si O O O O O Si O O Si O Si O Si Si Si O O Si O O O O Hf Hf O Hf Hf O O Hf O O O Hf O O O O O O O Hf O Hf O O O O O Hf Hf O O O Hf Hf Hf O Hf O Hf O O O Hf O Hf O O O O O Hf O O O O O Hf O O Hf O Hf O O O Hf O O Hf Hf O O O Be Ag Ag Ag Ag O O Be O Ag Ag", "tags": "1100110000001101000110000111010110110110110000010000101110000101010101111222211212222121212221212122212221121111211212122121111222121111111122121111111111111", "positions_angstrom": [[0.553, 5.847, 11.572], [2.943, 5.259, 10.446], [2.245, 6.961, 5.906], [9.739, 0.756, 5.119], [1.476, 0.889, 11.118], [7.743, 10.324, 9.569], [4.377, 3.445, 6.687], [8.325, 4.834, 6.468], [2.793, 5.748, 6.834], [3.972, 4.904, 6.055], [1.731, 2.239, 8.758], [9.006, 8.667, 5.447], [5.216, 0.1, 12.144], [3.985, 9.555, 12.491], [6.05, 4.673, 8.696], [8.72, 0.721, 10.532], [5.438, 9.182, 6.524], [8.047, 7.608, 6.244], [8.058, 1.578, 6.89], [1.031, 3.44, 10.899], [3.564, 7.794, 10.478], [2.16, 9.079, 7.657], [0.265, 2.458, 6.696], [9.608, 6.411, 8.479], [4.755, 3.789, 8.248], [6.958, 3.866, 9.774], [3.329, 7.057, 12.965], [0.67, 9.975, 11.24], [3.973, 8.956, 5.848], [8.786, 6.633, 12.626], [6.451, 1.424, 6.768], [7.783, 1.806, 11.302], [2.316, 4.507, 12.911], [10.213, 9.863, 7.326], [9.428, 5.73, 11.492], [8.834, 4.205, 11.594], [1.187, 9.284, 5.249], [5.41, 5.955, 9.508], [5.414, 2.792, 13.435], [9.506, 5.06, 7.58], [9.134, 6.207, 9.978], [1.754, 4.781, 11.438], [5.422, 9.258, 8.167], [1.712, 4.614, 7.306], [3.032, 2.526, 6.574], [6.487, 8.022, 6.117], [5.645, 2.652, 6.056], [3.831, 6.385, 9.673], [9.346, 2.083, 6.03], [3.34, 6.514, 8.147], [2.411, 8.58, 6.121], [6.914, 4.845, 7.315], [6.335, 1.929, 14.454], [8.411, 7.38, 7.853], [0.573, 9.394, 9.767], [9.859, 1.618, 9.754], [0.894, 2.056, 10.119], [0.404, 7.352, 8.25], [8.251, 6.157, 5.531], [1.647, 2.975, 7.328], [6.047, 0.08, 5.964], [3.101, 8.266, 11.972], [5.942, 1.275, 8.301], [7.465, 3.416, 11.247], [10.173, 9.781, 5.706], [6.133, 10.396, 9.15], [8.738, 3.546, 5.546], [5.353, 10.45, 10.546], [0.667, 8.96, 8.27], [6.326, 3.649, 12.37], [1.548, 8.899, 12.101], [4.662, 1.595, 12.529], [7.214, 6.757, 17.626], [1.659, 4.791, 20.958], [8.656, 4.785, 20.965], [-0.092, 0.65, 20.667], [-0.087, 7.374, 22.06], [6.782, 3.182, 18.308], [5.184, 4.71, 18.857], [6.911, 5.9, 20.68], [6.717, 8.588, 18.283], [6.911, 0.651, 20.674], [5.162, 6.231, 22.491], [-0.108, 3.371, 20.476], [3.409, 2.122, 22.06], [10.098, 6.742, 17.576], [1.658, 0.982, 22.477], [1.615, 4.61, 18.858], [5.156, 3.419, 22.444], [8.672, 9.448, 18.692], [1.668, 8.674, 22.423], [3.427, 8.624, 20.471], [-0.096, 2.123, 22.059], [8.547, 7.118, 15.249], [3.418, 7.377, 22.059], [4.964, 2.289, 17.936], [8.663, 8.672, 22.437], [5.065, 6.443, 15.17], [1.664, 6.235, 22.483], [1.651, 3.421, 22.426], [5.163, 10.036, 20.955], [8.657, 5.551, 16.568], [8.659, 0.976, 22.484], [3.412, 0.651, 20.665], [5.168, 8.673, 22.434], [8.621, 10.707, 16.709], [3.45, 5.593, 14.314], [5.162, 4.786, 20.967], [3.427, 4.909, 16.841], [3.495, 3.472, 18.342], [8.815, 4.766, 14.707], [1.468, 5.835, 17.106], [5.154, 0.976, 22.482], [7.597, 1.6, 17.647], [4.836, 7.566, 17.888], [6.907, 2.123, 22.067], [6.857, 4.403, 16.714], [8.658, 10.036, 20.958], [1.969, 2.258, 17.899], [8.666, 6.229, 22.488], [3.417, 3.372, 20.478], [1.952, 7.512, 18.101], [3.415, 5.898, 20.675], [0.053, 8.498, 18.358], [6.951, 9.548, 16.6], [5.186, 9.865, 18.9], [10.126, 1.456, 17.543], [8.65, 3.42, 22.442], [6.905, 3.369, 20.482], [1.661, 10.04, 20.951], [6.49, 10.197, 13.046], [-0.091, 5.897, 20.674], [3.451, 8.939, 18.311], [1.584, 9.929, 18.835], [0.004, 3.223, 18.343], [8.693, 4.23, 18.721], [-0.018, 9.546, 16.645], [8.518, 0.59, 14.779], [1.43, 0.595, 16.866], [3.206, 10.074, 16.709], [-0.093, 8.622, 20.474], [6.915, 7.376, 22.066], [5.413, 5.854, 17.014], [6.917, 8.621, 20.476], [1.218, 1.182, 15.047], [0.027, 4.379, 16.739], [7.181, 0.693, 14.028], [9.036, 2.703, 14.557], [5.065, 0.807, 16.072], [1.476, 2.909, 13.974], [2.814, 0.266, 13.983], [1.812, 6.317, 15.234], [9.604, 10.306, 11.601], [8.646, 6.134, 14.049], [4.435, 3.779, 14.212], [6.594, 8.255, 14.509], [0.15, 7.888, 14.611]]}, "run_times": ["melt and quench of 2 cells with the learned potential PET-MAD, 64 runs (157 atoms): 2,013 to 5,368 s each on 4 vCPUs (AMD EPYC, Intel Xeon).", "r²SCAN relaxation, 124 runs (157 atoms): 107 to 749 s each on 16 vCPUs (AMD EPYC, Intel Xeon).", "HSE06 single point, 4 runs (157 atoms): 592 to 692 s each on 16 vCPUs (AMD EPYC)."]}